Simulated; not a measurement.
{"formula": "Hf2FeIn", "space_group": "P4/mmm", "property": "magnetic ground state among collinear orders", "method": {"name": "r²SCAN", "program": "dft", "known_error": "On metals of V to Ni other than oxides and halides in our tests, it told rightly whether a magnet has a net moment or is an antiferromagnet in 82 of 96, made strong magnets' net moments 14% too large on average, and gave moments to 13 of 22 that have no magnetic order. Its competing phases and elements may have used any of our builds. Put on one zero, their energies agreed within 0.13 meV per atom in nine of ten, but about one magnetic run in fifty ended in another state."}, "notes": ["The moments are spins alone, and a site's is that within a sphere whose radius is about 0.4 of its atom's shortest bond.", "The values with spin–orbit coupling rest on a further run, with no atom moved and the spins started along c. All the others leave it out.", "The polarisation is averaged over about 0.1 eV.", "Moments that are too large can reverse the polarisation's sign, as they do in iron.", "r²SCAN puts the magnetic metals Cr, Fe and Co too low in energy beside many of their compounds, so one that has been made can seem unstable, most of all where that element is among its competing phases.", "In our tests r²SCAN made most magnetic metals' net moments too large, a few by over half. A weak moment can be several times too large, and even a large one may not be real."], "caution": "Some of these results are doubtful; see the notes after them.", "structure": {"cell": {"a": 3.256, "c": 7.109}, "sites": [["Hf", "2g", 0, 0, 0.212], ["Fe", "1c", 0.5, 0.5, 0], ["In", "1d", 0.5, 0.5, 0.5]], "relaxed_in": "r²SCAN", "starting_structure": "a calculated one from the Alexandria database"}, "values": {"magnetic_order": "ferromagnetic", "kind_of_order_is_decided_in_this_method": true, "net_moment_μB_per_formula_unit": 0.97, "magnetisation_T": 0.15, "site_moments_μB": {"Hf": -0.26, "Fe": 1.88, "In": 0.03}, "spin_polarisation_at_fermi_level_percent": 36, "with_spin_orbit": {"sizes_of_spin_moments_μB": {"Hf": 0.25, "Fe": 1.88}, "net_spin_moment_μB_per_formula_unit": 0.97}, "without_it_on_the_same_k_points": {"sizes_of_spin_moments_μB": {"Hf": 0.26, "Fe": 1.88}, "net_spin_moment_μB_per_formula_unit": 0.96}, "list_of_orders": [{"order": "parallel spins", "energy_meV_per_magnetic_atom": 0}, {"order": "spins opposed in none of the Fe–Fe pairs at 3.25 Å, none at 4.60 Å and all at 7.13 Å", "energy_meV_per_magnetic_atom": 10.3}, {"order": "spins opposed in 1/4 of the Fe–Fe pairs at 3.25 Å, half at 4.60 Å and none at 7.13 Å", "energy_meV_per_magnetic_atom": 82}, {"order": "spins opposed in half of the Fe–Fe pairs at 3.25 Å, all at 4.60 Å and none at 7.13 Å", "energy_meV_per_magnetic_atom": 103}, {"order": "spins opposed in all of the Fe–Fe pairs at 3.25 Å, none at 4.60 Å and none at 7.13 Å", "energy_meV_per_magnetic_atom": 176}]}, "ground_state": {"method": "r²SCAN", "program": "dft", "energy_above_hull_meV_per_atom": 51}, "notes_on_the_results": {"notes": ["By their coarse meshes of k-points, the list's energies can be several meV off.", "The crystal's relaxation moved far from the starting structure.", "The opposed moments on Hf are too small to count in the order's name, and over 0.5 μB they would make it ferrimagnetic.", "This is the lowest state found from 17 collinear starts. The list's distances and energies, per Fe, are from rougher runs with fewer k-points, on the structure relaxed from parallel spins. With the two compared states relaxed and with the full k-points, the best other state lies 8.9 meV per Fe higher. The list leaves out further states, from +118 up."]}}